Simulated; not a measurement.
{"formula": "Na5CaBr7", "space_group": "Cmcm", "property": "phonon spectrum", "method": {"name": "harmonic phonons by finite displacements in r²SCAN+rVV10", "program": "The DFT code for the forces and phonopy 4.13 for the interpolation, with our own scripts for the force constants and sums", "known_error": "In our tests of r²SCAN on insulators without moments, the highest optical frequency at Γ, without any longitudinal shift, was typically 1.3% from the measured one (91 crystals) and the entropy at 298 K 1.2% (62), with nine in ten within about 6 and 4%, but one soft polar mode was 30% too low."}, "notes": ["The force constants are from frozen waves at 6 distinct wavevectors, on a superlattice that is at least 8 Å across.", "The LO–TO splitting is from Born charges and ε∞ found by perturbation theory with r²SCAN.", "The optical frequencies at Γ are without the shift of the longitudinal modes.", "The sums over the modes are given whether or not the crystal survives to each temperature, and leave out anharmonicity and thermal expansion.", "An instability between the calculated wavevectors could be missed, as could a weak one to a uniform strain.", "The Debye temperature is that of a Debye spectrum with the same mean frequency, and can lie far from the usual one, which rests on the sound waves.", "The dispersion's lines are in the reciprocal axes of the conventional cell, and run from Γ up to the wave that doubles the primitive cell. A point with * is interpolated, which is least sure for the lowest branches, and can make a real mode imaginary. At ζ = 0 the longitudinal modes have their shift for that direction. On a superlattice under 10 Å across, a low mode with * can be off by half or more, as one was in our test of HfVGe.", "Wavevectors q are in the reciprocal axes of the conventional cell. After ≡ comes the shortest equivalent one.", "The remaining notes are on the crystal's structure and ground state.", "The gap of a halide in r²SCAN+rVV10 is typically 25 to 35% too narrow, by our tests."], "caution": "Some of these results are doubtful; see the notes after them.", "values": {"has_imaginary_modes": null, "highest_frequency_cm-1": 232, "optical_frequencies_at_gamma_cm-1": [8, 23, 26, 29, 40, 40, 44, 47, 51, 52, 54, 60, 62, 62, 65, 70, 73, 74, 76, 78, 79, 79, 81, 82, 83, 83, 85, 88, 92, 92, 97, 100, 101, 102, 103, 113, 113, 130, 130, 134, 142, 144, 144, 146, 146, 149, 152, 155, 155, 155, 157, 158, 160, 160, 162, 162, 162, 162, 162, 163, 164, 167, 173, 174, 177, 177, 183, 186, 192, 199, 201, 201, 205, 209, 214], "highest_longitudinal_frequency_at_gamma_cm-1": 232, "frequencies_at_zone_boundary_cm-1": {"q = (0, 0, 1/2)": [11, 11, 12, 12, 23, 23, 36, 36, 36, 36, 55, 55, 56, 56, 60, 60, 65, 65, 69, 69, 77, 77, 78, 78, 80, 80, 83, 83, 85, 85, 87, 87, 96, 96, 100, 100, 102, 102, 113, 113, 132, 132, 142, 142, 144, 144, 146, 146, 152, 152, 155, 155, 156, 156, 160, 160, 162, 162, 162, 162, 162, 162, 166, 166, 174, 174, 175, 175, 186, 186, 191, 191, 202, 202, 208, 208, 214, 214], "q = (1, 0, 0) ≡ (0, 1, 0)": [20, 32, 42, 43, 43, 45, 46, 48, 50, 55, 56, 56, 57, 57, 57, 59, 60, 60, 61, 62, 64, 64, 68, 69, 70, 74, 78, 78, 79, 82, 82, 84, 91, 92, 93, 99, 100, 102, 102, 111, 130, 133, 134, 135, 139, 139, 143, 144, 144, 144, 151, 153, 154, 154, 156, 156, 160, 161, 162, 163, 163, 165, 166, 166, 168, 168, 174, 175, 191, 194, 204, 205, 206, 208, 212, 213, 224, 228], "q = (1, 0, 1/2) ≡ (0, 1, 1/2)": [25, 25, 43, 43, 43, 43, 49, 49, 52, 52, 56, 56, 56, 56, 59, 59, 59, 59, 62, 62, 65, 65, 68, 68, 74, 74, 78, 78, 80, 80, 81, 81, 91, 91, 97, 97, 100, 100, 108, 108, 131, 131, 134, 134, 139, 139, 143, 143, 144, 144, 152, 152, 154, 154, 156, 156, 160, 160, 162, 162, 164, 164, 166, 166, 168, 168, 174, 174, 192, 192, 204, 204, 207, 207, 213, 213, 226, 226], "q = (1/2, 1/2, 0)": [33, 37, 46, 52, 54, 60, 62, 65, 68, 69, 71, 72, 72, 76, 76, 77, 79, 80, 81, 84, 84, 85, 87, 87, 88, 89, 89, 90, 92, 93, 96, 99, 100, 101, 102, 105, 105, 107, 111, 111, 114, 115, 120, 122, 134, 134, 147, 149, 149, 152, 152, 152, 154, 155, 156, 156, 163, 164, 164, 165, 166, 166, 171, 172, 172, 172, 176, 176, 176, 177, 178, 179, 184, 185, 199, 201, 224, 226], "q = (1/2, 1/2, 1/2)": [35, 35, 49, 49, 57, 57, 64, 64, 65, 65, 73, 73, 76, 76, 77, 77, 79, 79, 84, 84, 84, 84, 86, 86, 87, 87, 90, 90, 92, 92, 97, 97, 100, 100, 104, 104, 106, 106, 112, 112, 114, 114, 121, 121, 134, 134, 148, 148, 151, 151, 152, 152, 155, 155, 156, 156, 164, 164, 164, 164, 166, 166, 171, 171, 172, 172, 176, 176, 177, 177, 179, 179, 184, 184, 200, 200, 225, 225]}, "dispersion_cm-1": {"(ζ, 0, 0)": {"ζ = 0": [0, 0, 0, 8, 23, 26, 29, 40, 40, 44, 47, 51, 52, 54, 60, 62, 63, 65, 70, 73, 74, 76, 78, 79, 79, 82, 82, 83, 83, 85, 88, 92, 92, 97, 99, 101, 102, 103, 113, 113, 130, 130, 134, 142, 144, 144, 145, 146, 149, 152, 155, 155, 155, 157, 158, 160, 161, 162, 162, 162, 162, 163, 164, 167, 173, 174, 177, 177, 183, 186, 192, 199, 201, 201, 205, 209, 214, 232], "ζ = 1/2*": [33, 37, 46, 52, 54, 61, 66, 67, 67, 67, 71, 72, 72, 73, 76, 77, 78, 79, 81, 83, 83, 85, 86, 87, 87, 89, 90, 92, 93, 95, 97, 98, 99, 100, 102, 103, 107, 108, 112, 112, 113, 113, 121, 121, 134, 134, 148, 148, 148, 151, 153, 154, 154, 155, 156, 156, 163, 163, 163, 165, 165, 168, 171, 171, 173, 173, 174, 175, 176, 176, 177, 178, 190, 192, 197, 197, 225, 225], "ζ = 1": [20, 32, 42, 43, 43, 45, 46, 48, 50, 55, 56, 56, 57, 57, 57, 59, 60, 60, 61, 62, 64, 64, 68, 69, 70, 74, 78, 78, 79, 82, 82, 84, 91, 92, 93, 99, 100, 102, 102, 111, 130, 133, 134, 135, 139, 139, 143, 144, 144, 144, 151, 153, 154, 154, 156, 156, 160, 161, 162, 163, 163, 165, 166, 166, 168, 168, 174, 175, 191, 194, 204, 205, 206, 208, 212, 213, 224, 228]}, "(0, ζ, 0)": {"ζ = 0": [0, 0, 0, 8, 23, 26, 29, 40, 41, 44, 47, 51, 52, 54, 60, 62, 63, 65, 70, 73, 74, 76, 78, 79, 79, 81, 83, 83, 83, 85, 88, 92, 92, 97, 99, 101, 102, 104, 113, 113, 130, 130, 134, 143, 144, 144, 145, 146, 149, 152, 155, 155, 155, 157, 158, 160, 160, 162, 162, 162, 162, 163, 164, 167, 173, 174, 176, 177, 183, 185, 192, 199, 201, 201, 204, 205, 214, 230], "ζ = 1/2*": [16, 27, 30, 33, 34, 34, 36, 37, 44, 48, 50, 50, 55, 56, 56, 61, 63, 63, 66, 69, 69, 70, 74, 75, 76, 77, 79, 79, 81, 83, 87, 88, 93, 94, 98, 98, 105, 106, 106, 107, 129, 131, 134, 137, 144, 144, 144, 145, 145, 145, 153, 153, 153, 154, 159, 159, 160, 160, 161, 163, 165, 165, 165, 165, 170, 170, 174, 174, 189, 190, 197, 199, 201, 206, 208, 214, 223, 229], "ζ = 1": [20, 32, 42, 43, 43, 45, 46, 48, 50, 55, 56, 56, 57, 57, 57, 59, 60, 60, 61, 62, 64, 64, 68, 69, 70, 74, 78, 78, 79, 82, 82, 84, 91, 92, 93, 99, 100, 102, 102, 111, 130, 133, 134, 135, 139, 139, 143, 144, 144, 144, 151, 153, 154, 154, 156, 156, 160, 161, 162, 163, 163, 165, 166, 166, 168, 168, 174, 175, 191, 194, 204, 205, 206, 208, 212, 213, 224, 228]}, "(0, 0, ζ)": {"ζ = 0": [0, 0, 0, 19, 23, 26, 29, 40, 40, 44, 47, 52, 54, 57, 60, 62, 63, 65, 70, 73, 74, 76, 78, 79, 79, 81, 82, 83, 83, 85, 88, 92, 92, 97, 99, 101, 102, 103, 113, 113, 130, 134, 142, 142, 144, 144, 145, 146, 151, 152, 155, 155, 155, 158, 160, 160, 161, 162, 162, 162, 162, 162, 164, 167, 173, 173, 177, 177, 183, 186, 191, 199, 199, 201, 205, 209, 214, 215], "ζ = 1/4*": [6, 6, 12, 16, 18, 30, 32, 33, 40, 41, 51, 54, 56, 57, 59, 61, 63, 66, 68, 71, 75, 76, 78, 79, 80, 81, 83, 83, 83, 85, 88, 90, 93, 98, 99, 101, 102, 103, 113, 113, 131, 133, 142, 142, 144, 144, 146, 146, 151, 152, 155, 155, 155, 158, 160, 160, 162, 162, 162, 162, 162, 162, 165, 167, 173, 173, 176, 177, 184, 188, 189, 195, 200, 204, 204, 209, 214, 215], "ζ = 1/2": [11, 11, 12, 12, 23, 23, 36, 36, 36, 36, 55, 55, 56, 56, 60, 60, 65, 65, 69, 69, 77, 77, 78, 78, 80, 80, 83, 83, 85, 85, 87, 87, 96, 96, 100, 100, 102, 102, 113, 113, 132, 132, 142, 142, 144, 144, 146, 146, 152, 152, 155, 155, 156, 156, 160, 160, 162, 162, 162, 162, 162, 162, 166, 166, 174, 174, 175, 175, 186, 186, 191, 191, 202, 202, 208, 208, 214, 214]}}, "density_of_states": {"bin_width_cm-1": 20, "percent_of_modes": [0, 4, 9, 15, 16, 8, 6, 12, 18, 6, 3, 2]}, "mean_frequency_cm-1": 119, "mean_frequency_by_element_cm-1": {"Na": 155, "Ca": 144, "Br": 90}, "debye_temperature_of_the_mean_frequency_K": 228, "widest_gap_cm-1": 0, "zero_point_energy_meV_per_atom": 22.1, "vibrational_free_energy_meV_per_atom": {"50 K": 21, "100 K": 15, "200 K": -12, "298 K": -50, "600 K": -211, "1000 K": -485}, "vibrational_entropy_J_per_K_mol_atoms": {"50 K": 6.7, "100 K": 17.5, "200 K": 32.5, "298 K": 42.0, "600 K": 59.1, "1000 K": 71.8}, "isochoric_heat_capacity_J_per_K_mol_atoms": {"50 K": 11.3, "100 K": 19.3, "200 K": 23.3, "298 K": 24.2, "600 K": 24.7, "1000 K": 24.9}, "isochoric_specific_heat_at_298_K_J_per_g_K": 0.44, "mean_on_site_force_constant_N_per_m": {"Na": 34, "Ca": 58, "Br": 45}, "rms_displacement_along_one_axis_at_298_K_Å": null, "rms_displacement_along_one_axis_at_0_K_Å": null, "rms_displacement_by_axis_at_298_K_Å": null}, "structure": {"cell": {"a": 4.071, "b": 13.739, "c": 24.645}, "sites": [["Na", "4a", 0, 0, 0], ["Na", "8f", 0, 0.2776, 0.0709], ["Na", "8f", 0, 0.4573, 0.645], ["Ca", "4c", 0, 0.7917, 0.25], ["Br", "4c", 0, 0.4426, 0.25], ["Br", "8f", 0, 0.0909, 0.6105], ["Br", "8f", 0, 0.1913, 0.1787], ["Br", "8f", 0, 0.3635, 0.5375]], "relaxed_in": "r²SCAN+rVV10", "starting_structure": "a calculated one from the Alexandria database"}, "ground_state": {"method": "r²SCAN+rVV10", "program": "dft", "energy_above_hull_meV_per_atom": 16, "magnetic_order": "none"}, "notes_on_the_results": {"notes": ["The mode of 8 cm⁻¹ at Γ is within the calculation's noise of zero, and so might be imaginary.", "The zone's boundary is listed only where a wave doubles the cell. The softest mode there has 79% of its kinetic energy on Br and 16% on Na, and moves the atoms mostly along b.", "The spectrum has no gap wider than 6 cm⁻¹.", "A mode at Γ or on the zone's boundary is too soft, beside the calculation's noise, to be sure of its frequency or that it's real, so the displacements are unsettled and may be far off, and the sums at 50 to 200 K are less sure than the rest."]}, "run_times": {"this_property": ["r²SCAN+rVV10 single point, 112 runs: from 8 s (26 atoms, 40 k-points) to 2.3 min (52 atoms, 20 k-points) on 16 vCPUs, summing to 81 min.", "r²SCAN DFPT permittivity and Born charges with their ground state (26 atoms, 20 k-points, further k-points of its own for the field's response): 40 s on 16 vCPUs (Intel Xeon).", "phonopy, phonon spectrum and thermal properties from given force constants (26 atoms): 9 s on 4 vCPUs (Intel Xeon).", "phonopy, phonon density of states from given force constants (26 atoms): 2 s on 4 vCPUs (Intel Xeon).", "phonopy, phonon dispersion from given force constants (26 atoms): 2 s on 4 vCPUs (Intel Xeon).", "Together these used 22 vCPU-hours."]}}